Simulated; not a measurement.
{"formula": "Sc5TiZn6", "space_group": "Cmmm", "property": "surface energy and work function", "of": {"face": "(0 0 1)", "terminations": ["3 Zn, with Sc2Ti at 1.63 Å beneath it as cut", "3 Sc, with 3 Zn at 1.67 Å beneath it as cut"]}, "method": {"name": "r²SCAN on a slab", "program": "dft", "known_error": "In our r²SCAN tests on four faces of Fe and Ni, work functions were 0.25 to 1.0 eV too low, and Fe's mean surface energy matched measurement; other magnets' are untested."}, "notes": ["The slab was started in the crystal's magnetic order, and no other was tried at the face.", "The surface stress is rough: in our test on one face of a metal, it went from 0.8 to 1.9 N/m with the mesh and the thickness.", "The moments are sizes, for each element's outermost atoms, however deep those lie. Each is within a sphere whose radius is about 0.4 of its atom's shortest bond, so a change in that bond at the face changes the value by that alone.", "The cut breaks 36.7 Sc–Zn (2.85 to 2.89 Å), 6.1 Sc–Sc (3.30 Å), 3.1 Sc–Ti (3.30 Å) and 3.1 Zn–Zn (3.27 Å) bonds per nm², for the two new faces together.", "The slab's two sides differ, so its energy and stress are their means, and any pair of numbers is in the order of the terminations.", "The slab is bare and stoichiometric. A learned potential (PET-OMat) chose its cut and starting positions, from which r²SCAN relaxed it, with its middle held. A reconstruction may have been missed, and no other thickness was tried.", "The remaining notes are on the crystal's structure and ground state.", "r²SCAN can give a metal moments that are too large, or that the real one lacks, and can choose the wrong order."], "values": {"mean_surface_energy_J_per_m2": 1.63, "work_function_eV": [4.21, 3.33], "mean_tensile_surface_stress_averaged_over_directions_N_per_m": 1.4, "outer_atoms_move_out_from_slab_middle_A": [{"Zn": {"least": -0.1, "greatest": 0.04}}, {"Sc": {"least": -0.18, "greatest": -0.06}}], "moment_within_spheres_of_topmost_atoms_μB": [{"Ti": 1.01}, {"Ti": 1.18}], "their_moment_within_spheres_in_the_crystal_μB": [{"Ti": 1.13}, {"Ti": 1.13}]}, "structure": {"cell": {"a": 4.667, "b": 13.994, "c": 6.603}, "sites": [["Sc", "2a", 0, 0, 0], ["Sc", "4i", 0, 0.3307, 0], ["Sc", "4j", 0, 0.3376, 0.5], ["Ti", "2d", 0, 0, 0.5], ["Zn", "4l", 0, 0.5, 0.2478], ["Zn", "8n", 0, 0.1645, 0.2567]], "relaxed_in": "r²SCAN", "starting_structure": "a calculated one from the Alexandria database", "slab": {"atoms": 48, "thickness_A": 13.2, "surface_cell": {"a": 7.38, "b": 9.33, "gamma": 71.5}}}, "ground_state": {"method": "r²SCAN", "program": "dft", "energy_above_hull_meV_per_atom": 15, "magnetic_order": "antiferromagnetic"}, "run_times": {"this_property": ["The learned potential PET-OMat, first guess at the structure, which DFT may not use (24 atoms): 10 s on 4 vCPUs (AMD EPYC).", "The learned potential PET-OMat, screening and relaxations of candidate slabs, 4 runs: from 13 s (at most 96 atoms) to 3.0 min (at most 96 atoms, 13 faces) on 16 vCPUs (AMD EPYC), summing to 5.3 min.", "r²SCAN relaxation in a fixed cell, 2 runs (48 atoms, spin-polarised, cell with vacuum, 5 steps): 2.4 min (24 k-points) and 4.0 min (20 k-points) on 16 vCPUs (Intel Xeon).", "r²SCAN relaxation in a fixed cell (120 atoms, 12 k-points, spin-polarised, cell with vacuum, 4 steps): 11 min on 32 vCPUs (Intel Xeon).", "r²SCAN single point, 6 runs (spin-polarised): from 53 s (24 atoms, 480 k-points) to 19 min (120 atoms, 18 k-points, cell with vacuum) on 16 vCPUs, summing to 36 min.", "Together these used 19 vCPU-hours.", "These runs were for 3 cuts of its faces together."]}}